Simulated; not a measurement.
{"formula": "Zr2SnN", "space_group": "R-3m", "property": "orbital make-up of the electronic states", "method": {"name": "r²SCAN, with Löwdin's projections of the states", "program": "our DFT code", "known_error": "In our tests on 61 crystals, our DFT code and VASP agreed within 0.05 eV on a centre and 1 point on a share nine times in ten, but another choice of orbitals often changes a share by 10 to 60% of itself, and typically moves a centre by 0.1 eV, or by 0.3 for an early metal's d and 0.7 for a metal's p."}, "notes": ["Our DFT code projects the states on free atoms' orbitals, made orthogonal by Löwdin's method, and our own script averages over energy, so counts and shares are approximate.", "A shell's centre is the mean energy of the middle 80% of its filled states, over all its element's atoms, and its marks are the means around their 10% and 90% points. Its count includes its share of the bonds, so a formally empty shell has one too.", "What a shell has below the lowest energy that is counted, as in the 2s bands of N, O and F, is left out, so its count can be short.", "Energies are from the Fermi level, and states are counted down to −12 eV, or −17 for Sn 5s. A shell may have gaps between its marks, so its centre is a mean and needn't be a level. Weight in a distant band can pull a mark far out, and the centre too.", "Densities of states are of both spins, and are converged to about 5%, except beside narrow peaks and in dips. Those at the Fermi level are averaged over about 0.1 eV, so beside a steep edge they take in its tail.", "The rest of the states lies in shells that aren't named, such as most elements' outer s, or in no orbital, as between the atoms. Most metals' empty p shells aren't projected on, so their neighbours' counts and shares take in part of that weight.", "These states are calculated without spin–orbit coupling, which would split Sn 5p."], "structure": {"cell": {"a": 3.31, "c": 22.085}, "sites": [["Zr", "6c", 0, 0, 0.2226], ["Sn", "3a", 0, 0, 0], ["N", "3b", 0, 0, 0.5]], "relaxed_in": "r²SCAN", "starting_structure": "a calculated one from the Alexandria database"}, "values": {"filled_shells": {"Zr 4d": {"electrons_per_atom": 2.8, "centre_eV": -3.03, "lower_mark_eV": -6.3, "upper_mark_eV": -0.4}, "Sn 5s": {"electrons_per_atom": 1.4, "centre_eV": -7.9, "lower_mark_eV": -10.4, "upper_mark_eV": -3.9}, "Sn 5p": {"electrons_per_atom": 2.8, "centre_eV": -3.4, "lower_mark_eV": -7.5, "upper_mark_eV": -1.3}, "N 2p": {"electrons_per_atom": 4.0, "centre_eV": -5.55, "lower_mark_eV": -6.4, "upper_mark_eV": -4.5}}, "states_at_the_fermi_level_per_eV_per_atom": 0.45, "mean_states_per_eV_per_atom_in_ranges_from_the_fermi_level": {"−1.5 to 0 eV": 0.35, "−0.3 to 0 eV": 0.43, "0 to 0.3 eV": 0.54, "0 to 1.5 eV": 0.69}, "shares_at_the_fermi_level_percent": {"Zr 4d": 74, "Sn 5p": 14, "N 2p": 4, "Sn 5s": 2, "the rest": 6}, "states_at_the_fermi_level_per_eV_per_atom_of_its_element": {"Zr 4d": 0.66, "Sn 5s": 0.037, "Sn 5p": 0.25, "N 2p": 0.068}}, "ground_state": {"method": "r²SCAN", "program": "our DFT code", "energy_above_hull_meV_per_atom": 116, "magnetic_order": "none"}, "notes_on_the_results": {"notes": ["Within 1.5 eV of the Fermi level the density of states, per eV and atom and averaged over about 0.1 eV, is highest (1.01) at +0.95 eV. Within 1.5 eV of the Fermi level it is lowest (0.18) at −1.20 eV."]}, "run_times": {"this_property": ["Our DFT code, r²SCAN single point with density of states (4 atoms, 12×12×12 k-mesh, 23×23×23 k-mesh for the density of states): 26 s on 16 vCPUs (Intel Xeon)."]}}